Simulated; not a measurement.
{"formula": "BaAgSeF", "space_group": "P4/nmm", "property": "doping limits", "method": {"name": "r²SCAN supercells of the charged native defects, at one k-point, corrected for their size, and set against HSE06's band edges", "program": "VASP 6.6.1, with our DFT code for the band edges and the permittivity, and pydefect 0.10.1 for the correction", "known_error": "Where two crystals' limits differed by 0.75 eV or more, the one with the lower value had reached the higher measured carrier density in 26 of 26 p-type pairs, mostly against three oxides, and 36 of 47 n-type ones, and in wide gaps the limits can be too hopeful by 0.7 eV or more."}, "notes": ["The limits are from vacancies of Ag, Ba, Se and F; interstitial Ag, Ba, Se and F; the antisites F on Se, F on Ag, F on Ba, Se on Ag, Se on Ba, Ag on F, Ag on Se, Ba on F, Ba on Se, Ba on Ag, Se on F and Ag on Ba. Net charges are in brackets, with any spin. With its electrons paired, each is taken at its usual charges, or, if it has none, at growing charges of both signs, up to one that is too great for it, and beyond 4 only as far as its ions' full charges lead. Unpaired electrons are tried where one of those states has a level for them. A listed state needn't be the defect's stable one anywhere in the gap, and at a high charge may include carriers that the host traps beside it. The supercell has 48 atoms, and its images lie 9.7 Å apart. There, at one mean-value k-point, away from Γ, VASP relaxed 101 defect structures with PBEsol, and then, with r²SCAN, each defect's best at each charge that it held. A relaxation stops, often at its first step in the second functional, once it is predicted to gain under 4 meV more in the first or 8 meV in the second, and that gain is counted. One that runs out of steps may have up to 50 meV left. The size correction (after Kumagai and Oba) uses a static permittivity of 12.7 to 14.8 by axis.", "A limit is the Fermi level at which the first of these native defects costs nothing, and says nothing of whether a dopant dissolves or is shallow. The growth may be as rich in F as the element is at 0 K, and isn't limited by the hot gas.", "The remaining notes are on the crystal's structure and ground state.", "r²SCAN puts Cu's and Ag's filled d levels too high, so such a compound's gap is typically 0.6 to 1.1 eV too narrow, and can close."], "structure": {"origin_choice": 2, "cell": {"a": 4.354, "c": 9.489}, "sites": [["Ag", "2a", 0.75, 0.25, 0], ["Ba", "2c", 0.25, 0.25, 0.3411], ["Se", "2c", 0.25, 0.25, 0.8185], ["F", "2b", 0.75, 0.25, 0.5]], "relaxed_in": "r²SCAN", "starting_structure": "a calculated one from the Materials Project"}, "values": {"host_band_gap_eV": 2.27, "p_type_limit_above_valence_band_eV": -0.63, "n_type_limit_below_conduction_band_eV": 0.93, "growth_for_these_limits": "the best for each doping"}, "ground_state": {"method": "r²SCAN", "program": "our DFT code", "energy_above_hull_meV_per_atom": 0, "magnetic_order": "none"}, "notes_on_the_results": {"notes": ["Aligned by the mean electrostatic potential, HSE06's valence-band top lies 0.39 eV below r²SCAN's, and its conduction-band bottom 0.17 eV above r²SCAN's, whose gap is 1.71 eV with the supercell's settings. The chemical potentials are bounded by the crystal's competing phases, calculated in our DFT code with r²SCAN at 0 K. Any lower form of its own formula is ignored.", "p-type limit: −0.63 eV, counted from the valence-band top into the gap, and so inside the band. Only with the Fermi level there would Se on Ag (3+) and the Se vacancy (2+) cost nothing. This is in the growth that favours p-type doping most, with chemical potentials, counted from the elements at 0 K, of −0.17 eV for Ag, −5.24 eV for Ba, −0.06 eV for Se and −3.66 eV for F, in equilibrium with solid BaF₂ from the Materials Project and solid Ag₂Se from the Materials Project.", "In that growth, with the Fermi level at the valence-band top, the formation energies, in the order in which the donors would pin it, are 1.90 eV for Se on Ag (3+), 1.26 eV for the Se vacancy (2+), 0.66 eV for interstitial Ag (+), 2.34 eV for Ag on Se (3+), 0.84 eV for the F vacancy (+), 1.00 eV for Se on Ag (+), 1.01 eV for F on Se (+), 5.64 eV for Ba on Se (4+), 3.01 eV for Ag on F (2+), 5.24 eV for Ba on F (3+), 1.93 eV for the Se vacancy (+, spin 1/2), 5.91 eV for Ba on Se (3+, spin 1/2), 1.97 eV for Ag on Se (+), 2.77 eV for Ba on Ag (+), 5.65 eV for interstitial Ba (2+), 6.22 eV for Ba on Se (2+), 3.95 eV for Ag on F (+, spin 1/2) and 8.04 eV for Ba on Se (+, spin 1/2). Where a defect costs more at a greater charge, by these energies it never takes that charge with the Fermi level in the gap. For a lower form of interstitial Ba (2+) and Ba on F (+) there is only a rough estimate from PBEsol, by which each would pin the Fermi level later. Se on Ag (3+) has 4 Se at 2.49 to 2.89 Å and 1 Ag at 3.21 Å, where Ag had 4 Se at 2.78 Å and 4 Ag at 3.08 Å (of which 3 Ag are now 3.34 to 3.49 Å away).", "n-type limit: 0.93 eV, counted from the conduction-band bottom into the gap. With the Fermi level there, the Ag vacancy (−) costs nothing. This is in the growth that favours n-type doping most, with chemical potentials, counted from the elements at 0 K, of 0.00 eV for Ag, −3.86 eV for Ba, −0.92 eV for Se and −4.34 eV for F, in equilibrium with elemental Ag, solid BaF₂ from the Materials Project and solid BaSe from the Materials Project.", "In that growth, with the Fermi level at the conduction-band bottom, the formation energies, in the order in which the acceptors would pin it, are −0.93 eV for the Ag vacancy (−), −0.49 eV for the Ba vacancy (2−), 0.54 eV for F on Ba (3−), 0.42 eV for F on Ag (2−), 2.02 eV for Se on Ba (4−), 1.88 eV for Se on Ba (3−, spin 1/2), 1.31 eV for Ag on Ba (2−, spin 1/2), 0.79 eV for Ag on Ba (−), 1.83 eV for Se on Ba (2−), 2.14 eV for F on Ba (2−, spin 1/2), 1.13 eV for interstitial F (−), 4.62 eV for Ag on Se (4−, spin 1/2), 2.32 eV for interstitial Se (2−), 2.46 eV for the Se vacancy (2−), 3.77 eV for Ag on Se (3−, spin 1), 3.14 eV for Ag on Se (2−, spin 3/2), 1.66 eV for F on Ag (−, spin 1/2), 1.69 eV for Se on F (−), 2.01 eV for the Se vacancy (−, spin 1/2), 2.33 eV for interstitial Se (−, spin 1/2), 2.80 eV for Ag on Se (−), 3.70 eV for Se on Ba (−, spin 1/2), 8.44 eV for Ba on Se (2−) and 8.10 eV for Ba on Se (−, spin 1/2). Where a defect costs more at a greater charge, by these energies it never takes that charge with the Fermi level in the gap. For Ba on F (−) and Ba on Se (4−) there is only a rough estimate from PBEsol, by which each would pin the Fermi level later. Around the Ag vacancy (−), its 4 nearest Se (at first 2.78 Å away) move by under 0.05 Å on average, and its 4 nearest Ag (at first 3.08 Å away) move about 0.1 Å inwards.", "Interstitial F (+), F on Ag (2+), F on Ag (+), F on Ba (+), Se on Ag (2+), Se on Ba (2+), Se on Ba (+), Ag on F (4+), Ag on F (3+), Ag on Se (2+) and F on Ba (−) are left out, since each doesn't hold that charge here, and takes electrons from the valence band or from distant atoms. The F vacancy (−), F on Ag (4−), F on Ag (3−), Ag on F (2−), Ag on F (−) and Ba on F (3−) are left out, since each doesn't hold that charge here, and gives electrons to the conduction band or to distant atoms. Whether a defect holds a charge was tested only in PBEsol or r²SCAN, so a state that is left out might be held with the Fermi level between r²SCAN's band edge and HSE06's. The p-type limit lies beyond r²SCAN's own band edge, so such a state could pin the Fermi level sooner. A hole or an electron in a wide orbital that is made of a band's own states is taken to move with that band's edge from r²SCAN to HSE06. The formation energies above include that change, which is 0.39 eV for F on Ba (2−, spin 1/2), 0.39 eV for Se on Ba (−, spin 1/2) and 0.17 eV for Ag on Ba (2−, spin 1/2)."]}, "run_times": {"this_property": ["Our DFT code, r²SCAN single point (8 atoms, 64 k-points): 11 s on 4 vCPUs (AMD EPYC).", "Our DFT code, HSE06 single point (8 atoms, 64 k-points): 13 s on 16 vCPUs (AMD EPYC).", "Our DFT code, r²SCAN single point with band energies (8 atoms, 147 k-points, bands at 4 k-points): 11 s on 4 vCPUs (AMD EPYC).", "Our DFT code, r²SCAN DFPT Γ-point phonons, permittivity and Born charges with their ground state (8 atoms, 72 k-points, further k-points of its own for the field's response): 31 s on 16 vCPUs (AMD EPYC).", "pydefect, finite-size charge corrections, 146 runs: 1 to 7 s each on 4 vCPUs, summing to 6.7 min.", "Its runs, timed or not, include those on the perfect crystal, and any on an element, but not those behind its hull of competing phases."]}}